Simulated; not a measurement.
{"formula": "MnMoN2", "space_group": "Pbcm", "property": "band gap and magnetic moments under pressure", "method": {"name": "r²SCAN, from cells of slightly less and more volume with the shape and atoms relaxed, at 0 K", "program": "dft", "known_error": "In our tests of r²SCAN on nine mostly stiff crystals without moments, the gap's dE/d ln V was on average 1.0 eV from the measured one and its dE/dP 7 meV per GPa, though a soft crystal's error per GPa can be many times that, and those tests say nothing of a magnet's slopes."}, "notes": ["The remaining notes are on the crystal's structure and ground state.", "r²SCAN can choose the wrong magnetic order, or give one to a crystal that really has none."], "caution": "Some of these results are doubtful; see the notes after them.", "values": {"gap_slope_with_pressure_meV_per_GPa": null, "gap_slope_with_log_volume_eV": null, "least_direct_gap_slope_with_log_volume_eV": 3.41, "log_moment_slope_with_log_volume": 0.46, "hydrostatic_bulk_modulus_GPa": 252}, "structure": {"cell": {"a": 2.896, "b": 5.037, "c": 11.014}, "sites": [["Mn", "4c", 0.2117, 0.25, 0], ["Mo", "4d", 0.2504, 0.2491, 0.25], ["N", "8e", 0.2526, 0.5838, 0.6319]], "relaxed_in": "r²SCAN", "starting_structure": "a calculated one from the Materials Project"}, "ground_state": {"method": "r²SCAN", "program": "dft", "energy_above_hull_meV_per_atom": 11, "band_gap_eV": 0.61, "magnetic_order": "antiferromagnetic"}, "notes_on_the_results": {"notes": ["With 2% less and more volume (steps of 0.02 in ln V), and the shape and atoms relaxed, in the same magnetic order, the pressure changes by +5.25 and −4.84 GPa, which is a bulk modulus of 252 GPa. Each 1% of volume changes a by 0.34%, b by 0.33% and c by 0.34%.", "The r²SCAN gap changes by −77 meV when squeezed and by +51 meV when stretched. Those make no single slope, as the top of the valence bands moves to another k-point when stretched. The squeezed side alone gives a dE/d ln V of 3.85 eV and the stretched side 2.53, and neither counts as a result.", "The least direct gap changes by −69 meV when squeezed and by +67 meV when stretched, so its dE/d ln V is 3.41 eV and its dE/dP is −13.5 meV per GPa.", "The integral of the spin density's size, which is 1.12 μB per atom, changes by −0.95% when squeezed and by +0.89% when stretched, so d ln m/d ln V is 0.46.", "The remaining notes are on the crystal's structure and ground state.", "The crystal's relaxation began in space group P6_3/mmc with 8 atoms in the primitive cell, and didn't keep that symmetry.", "The crystal lies 11 meV per atom above another structure of this formula, one from our own calculations in space group P6_3/mmc.", "A non-collinear magnetic order, of which none was calculated, is likely to be lower.", "Without a U, the gap in r²SCAN of a compound with moments on an open d shell can be several times too narrow."]}, "run_times": {"this_property": ["r²SCAN relaxation in a fixed cell, 6 runs (32 atoms, 120 k-points, spin-polarised): from 77 s (2 steps) to 6.6 min (6 steps) on 16 vCPUs, summing to 16 min.", "r²SCAN single point with band energies, 3 runs (32 atoms, 120 k-points, spin-polarised): from 50 s (bands at 25 k-points) to 61 s (bands at 42 k-points) on 16 vCPUs (AMD EPYC), summing to 2.8 min.", "Together these used 4.9 vCPU-hours."]}}